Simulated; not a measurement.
{"formula": "Ca2ZnSbAs", "space_group": "P2_1/m", "property": "lattice thermal conductivity", "of": {"temperature_K": 300}, "method": {"name": "the phonons' Boltzmann equation with three-phonon, four-phonon and isotope scattering, and wave-like tunnelling between branches, on forces from r²SCAN+rVV10", "program": "The DFT code, phono3py 4.13 and FourPhonon 1.3, with our own scripts for the force constants", "known_error": "In our test of r²SCAN near 300 K on 44 crystals that are bonded in three dimensions, it lay typically 13% above single crystals' measured values and 50% above polycrystals', and one in ten was off by a factor of 2."}, "notes": ["The crystal is taken as perfectly ordered, and any mixing of its elements on one kind of site, as in a solid solution, would usually lower the conductivity, and greatly if their masses differ widely.", "The conductivity is a mean over directions, for the perfect lattice as it is at 0 K, whether or not that survives to this temperature.", "The force constants were fitted to the forces in 142 randomly displaced supercells, with Born charges found by perturbation theory with r²SCAN.", "The strongest bonds set the cubic forces' share, which says little of a loosely held atom.", "The carriers' medians are weighted by the heat that each mode carries, and that of the free path needn't be the product of the other two. These medians follow whichever modes still carry the heat, so more scattering can raise them.", "The carriers' speed along a direction is only its part that way, and the figures that name no direction are of the mean.", "Branches are counted from the lowest at each wavevector.", "The phonons' mesh has 945 wavevectors, and a listed mode's share of the heat is that of all its equivalent wavevectors together. The modes nearest Γ also stand for the longer waves that the mesh misses, so their shares, and those of the lowest frequencies, depend on the mesh.", "Tunnelling between branches is in the conductivity, and is left out of the shares of the heat and of the medians.", "An element's sites are numbered in the order in which the structure lists them.", "Wavevectors q are in the reciprocal axes of the conventional cell.", "The values leave out spin–orbit coupling.", "The remaining notes are on the crystal's structure and ground state.", "Without spin–orbit coupling, a narrow gap in r²SCAN+rVV10 of a compound of Sb, Te, Hg or Tl can be too wide as well as too narrow."], "values": {"conductivity_W_per_m_K": 2.1, "conductivity_by_axis_W_per_m_K": {"a": 1.7, "b": 3.4, "c": 1.2}, "isotopically_pure_conductivity_W_per_m_K": 2.1, "conductivity_in_100_nm_grains_W_per_m_K": 1.5, "conductivity_by_axis_within_one_100_nm_grain_W_per_m_K": {"a": 1.2, "b": 2.5, "c": 0.96}, "frequency_below_which_heat_is_carried_in_100_nm_grains_cm-1": {"50%": 50, "90%": 121}, "percent_of_heat_by_the_lowest_three_branches_in_100_nm_grains": 58, "lattice_thermal_diffusivity_mm2_per_s": 1.5, "isochoric_heat_capacity_MJ_per_m3_K": 1.45, "heat_carriers": {"median_free_path_nm": 21, "median_speed_km_per_s": 2.1, "median_lifetime_ps": 10, "percent_of_heat_capacity_that_carries_half_the_heat": 1.2}, "heat_carriers_along_the_best_direction": {"median_speed_km_per_s": 1.8, "median_lifetime_ps": 8.6, "percent_of_heat_capacity_that_carries_half_the_heat": 0.91}, "heat_carriers_along_the_worst_direction": {"median_speed_km_per_s": 1.4, "median_lifetime_ps": 9.3, "percent_of_heat_capacity_that_carries_half_the_heat": 0.54}, "frequency_below_which_heat_is_carried_cm-1": {"50%": 38, "90%": 103}, "percent_of_heat_by_frequency_cm-1": {"0 to 20": 21, "20 to 40": 33, "40 to 60": 20, "60 to 80": 10, "80 to 100": 7, "100 to 120": 3, "120 to 140": 2, "140 to 160": 0, "over 160": 5}, "percent_of_heat_by_branch": {"1": 23, "2": 23, "3": 22, "4": 4, "5": 6, "6": 3, "7 to 30": 19}, "modes_that_carry_the_most_heat": [{"branch": 3, "at": "q = (0, 1/15, 0)", "equivalent_wavevectors": 2, "frequency_cm-1": 26, "speed_km_per_s": 4.9, "lifetime_ps": 59, "percent_of_heat": 4.3}, {"branch": 3, "at": "q = (1/9, 1/15, 0)", "equivalent_wavevectors": 4, "frequency_cm-1": 33, "speed_km_per_s": 4.5, "lifetime_ps": 41, "percent_of_heat": 4.1}, {"branch": 2, "at": "q = (1/9, 0, 0)", "equivalent_wavevectors": 2, "frequency_cm-1": 13, "speed_km_per_s": 2.5, "lifetime_ps": 160, "percent_of_heat": 3.0}, {"branch": 2, "at": "q = (0, 1/15, 0)", "equivalent_wavevectors": 2, "frequency_cm-1": 14, "speed_km_per_s": 2.6, "lifetime_ps": 82, "percent_of_heat": 1.7}, {"branch": 3, "at": "q = (1/9, 0, 0)", "equivalent_wavevectors": 2, "frequency_cm-1": 20, "speed_km_per_s": 3.8, "lifetime_ps": 37, "percent_of_heat": 1.5}, {"branch": 3, "at": "q = (0, 1/15, 1/7)", "equivalent_wavevectors": 4, "frequency_cm-1": 32, "speed_km_per_s": 4.2, "lifetime_ps": 15, "percent_of_heat": 1.4}, {"branch": 2, "at": "q = (0, 1/15, 1/7)", "equivalent_wavevectors": 4, "frequency_cm-1": 18, "speed_km_per_s": 2.2, "lifetime_ps": 53, "percent_of_heat": 1.4}, {"branch": 3, "at": "q = (1/9, 1/15, −1/7)", "equivalent_wavevectors": 4, "frequency_cm-1": 34, "speed_km_per_s": 4.2, "lifetime_ps": 15, "percent_of_heat": 1.4}], "heat_capacity_weighted_anharmonic_linewidth_percent_of_frequency": 2.2, "cubic_forces_at_classical_thermal_displacements_percent_of_harmonic": 21, "four_phonon_percent_of_heat_carrying_phonons_scattering": 8, "tunnelling_percent_of_conductivity": 6}, "structure": {"cell": {"a": 7.446, "b": 4.3, "c": 8.848, "beta": 106.04}, "sites": [["Ca", "2e", 0.1772, 0.25, 0.3967], ["Ca", "2e", 0.2219, 0.25, 0.9696], ["Zn", "2e", 0.504, 0.25, 0.7301], ["Sb", "2e", 0.706, 0.25, 0.3043], ["As", "2e", 0.8295, 0.25, 0.8222]], "relaxed_in": "r²SCAN+rVV10", "starting_structure": "a calculated one from the Alexandria database"}, "ground_state": {"method": "r²SCAN+rVV10", "program": "dft", "energy_above_hull_meV_per_atom": 68, "magnetic_order": "none"}, "notes_on_the_results": {"notes": ["The conductivity would be 9% higher without four-phonon scattering, and 2% lower in the relaxation-time approximation.", "Our own correction for the longest sound waves, which phono3py's mesh samples poorly, gives 11% of the conductivity.", "The grains' walls are taken to scatter every phonon. The conductivity in grains includes 0.13 W/(m K) of tunnelling, which was calculated again with the walls' scattering added to the modes' widths. The values by axis within one grain include tunnelling.", "Tunnelling isn't calculated again for the mean values without four-phonon scattering and with one isotope of each element, but is held at 0.13 W/(m K).", "By the fitted force constants, the lowest optical mode at Γ is 43 cm⁻¹, with 46% of its kinetic energy on Sb, 28% on As and 19% on Ca (11% on Ca2); and the lowest mode of the waves that double the cell, at q = (1/2, 0, 0), is 13 cm⁻¹, moving the atoms mostly along c, with 46% of its kinetic energy on Sb, 25% on As and 23% on Ca (12% on Ca1 and 11% on Ca2). Under 40 cm⁻¹ the fit can be off by tens of cm⁻¹, and can hide a weak instability. A mode can be low because its atoms are heavy, so these shares needn't show which atom is held most loosely.", "A separate calculation of its harmonic spectrum, by frozen waves, found no imaginary mode at its own wavevectors."]}, "run_times": {"this_property": ["Drawing of randomly displaced supercells: 2 s on 4 vCPUs (Intel Xeon).", "r²SCAN+rVV10 single point, 146 runs: from 5 s (30 atoms, 8 k-points) to 53 s (50 atoms, 6 k-points) on 16 vCPUs, summing to 35 min.", "r²SCAN DFPT permittivity and Born charges with their ground state (10 atoms, 96 k-points, 546-point k-mesh for the density and further k-points of its own for the field's response): 3.6 min on 16 vCPUs (AMD EPYC).", "phono3py and FourPhonon, phonon Boltzmann transport with three-phonon scattering and randomly sampled four-phonon processes, after a fit of force constants to given forces (10 atoms, 945 three-phonon q-points): 5.0 min on 16 vCPUs (Intel Xeon).", "Together these used 12 vCPU-hours."]}}